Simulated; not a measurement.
{"formula": "BaGeO3", "space_group": "C2/c", "property": "large polarons", "method": {"name": "r²SCAN, by Fröhlich's model and Feynman's solution of it, from the band masses, the Born charges and the vibrations at Γ", "program": "dft", "known_error": "In our tests on six simple semiconductors and halides, the electrons' coupling lay within 20% of the value that follows from measurements in five (listed by Devreese, arXiv:cond-mat/0004497) and was half of it in CuCl (whose measured phonon we took from memory), and holes, edges of d or f bands and compounds of Pb, Bi or Po weren't tested."}, "notes": ["Masses are in electron masses, at the polar phonons' energy from each band edge, and α is the Fröhlich coupling. The model leaves out short-range forces, which can trap a carrier whatever its α.", "Here k is in the reciprocal vectors of the cell that is given.", "The remaining notes are on the crystal's structure and ground state.", "The gap in r²SCAN is typically 20 to 30% too narrow, by our tests."], "structure": {"cell": {"a": 13.221, "b": 7.651, "c": 11.681, "beta": 111.69}, "sites": [["Ba", "4c", 0.25, 0.25, 0], ["Ba", "8f", 0.0869, 0.2404, 0.4993], ["Ge", "4e", 0, 0.8319, 0.25], ["Ge", "8f", 0.1243, 0.4577, 0.2468], ["O", "4e", 0, 0.3635, 0.25], ["O", "8f", 0.0479, 0.069, 0.8919], ["O", "8f", 0.1093, 0.3078, 0.7484], ["O", "8f", 0.1253, 0.409, 0.1037], ["O", "8f", 0.2212, 0.4085, 0.3885]], "relaxed_in": "r²SCAN", "starting_structure": "a calculated one from the Alexandria database"}, "values": {"electron_frohlich_coupling": 2.75, "electron_polaron_binding_meV": 129, "electron_polaron_mass_m_e": 0.82, "hole_frohlich_coupling": 13.5, "hole_polaron_binding_meV": null, "hole_polaron_mass_m_e": null, "mean_longitudinal_polar_phonon_meV": 45}, "ground_state": {"method": "r²SCAN", "program": "dft", "energy_above_hull_meV_per_atom": 0, "magnetic_order": "none"}, "notes_on_the_results": {"notes": ["ε∞ is 2.91 and ε₀ is 8.28, and 1/ε∞ − 1/ε₀, as a mean over directions, is 0.223. The longitudinal polar modes that screen most lie between 18 and 105 meV. One mean stands for them only roughly.", "Electrons, at Γ: the conductivity mass is 0.46, and α uses ⟨√m⟩² = 0.46. Summed over the polar modes, α is 2.75, and with a mean phonon of 45 meV the length √(ħ/2mω) is 13.5 Å. The polaron is bound by 129 meV, and its mass is 0.82.", "Holes, at the zone-boundary point k = (0.5, 0.5, 0): the conductivity mass is 12, and α uses ⟨√m⟩² = 11. Summed over the polar modes, α is 13.51, and with a mean phonon of 45 meV the length √(ħ/2mω) is 2.8 Å. The polaron is bound by 1000 meV, and its mass is 7500. With the band's anisotropy, the coupling adds to the polaron's mass, to first order, as α = 15.79 would in a round band. By direction and band, the masses run from about 4.8 to 36 or more, so one mass stands for them only roughly. The polaron's binding and mass count as no value, since so strongly coupled a carrier may well trap itself and hop, which a large polaron's model doesn't describe. The conductivity mass and the polaron's mass are unsure, since they depend on how the band is interpolated and averaged between the calculated directions.", "Each band within 0.12 eV of an edge is calculated out to 0.4 Å⁻¹ from it, and interpolated smoothly between the calculated directions. The conductivity mass is from the carriers' mean squared speed in those bands, by Boltzmann's weights. Their kT is set to two fifths of the phonons' energy, so that a parabolic band's current would be carried at that energy.", "For the coupling and the range of masses, a band is taken as a parabola in each direction, which understates α and the polaron's mass where it flattens further out. Where it doesn't reach the phonons' energy, the parabola is fitted where it comes nearest to that, and is rough. In the coupling, a split-off band counts by its Boltzmann factor at 300 K, or is left out if it's over 0.04 eV away and flat in some direction. A polaron's mass is the conductivity mass times the factor that Feynman's whole solution gives for the ellipsoid that best fits its band."]}, "run_times": {"this_property": ["r²SCAN DFPT Γ-point phonons, permittivity and Born charges with their ground state (30 atoms, 18 k-points, further k-points of its own for the field's response): 1.8 min on 16 vCPUs (AMD EPYC).", "r²SCAN single point with band energies, 2 runs (30 atoms, 18 k-points): 40 s (bands at 189 k-points) and 41 s (bands at 105 k-points) on 16 vCPUs (AMD EPYC).", "Together these used 50 vCPU-minutes."]}}